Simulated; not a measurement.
{"step": "AlH3Cl* → AlH3* + Cl*", "face": "RuAl(110)", "about": "Part of a network of reactions for the thermal atomic layer deposition of RuAl on itself. The slab was cut from the crystal at rev-vdW-DF2's lattice (a = 2.993 Å), and is 6.3 Å thick, with its lowest 50% of atoms held and Al and Ru outermost. In rev-vdW-DF2 its surface energy is 42% above that of the lowest face that was tried, (100), at chemical potentials midway between those of the film's equilibria with its two neighbouring solids. In rev-vdW-DF2's tests of this slab with Cl, CO and an adatom, a finer k-mesh than the energies' moved an energy of adsorption by up to 0.007 eV (0.4%), a wider cell (where the site was the same) by 0.01 eV (0.6%), and more held layers by 0.05 eV (2.7%), where the percentages are of those energies' mean size. The clean slab has no moment in rev-vdW-DF2, but r²SCAN+rVV10 has a magnetic state that is 1 meV an atom lower, which isn't used.", "method": "Plane-wave PAW DFT in our DFT code. rev-vdW-DF2 made the structures and vibrations, from starts that learned potentials proposed, and r²SCAN+rVV10, optB88-vdW and RPBE are single points on those structures. optB88-vdW is close kin to rev-vdW-DF2, so their agreement shows little, and RPBE has no dispersion, so it binds large fragments too weakly. A star marks what is adsorbed. Each fragment is alone in its cell on a clean face, where a film that grows is crowded and rough. Energies are electronic, with no zero-point energy unless they say so. The slab is Al32Ru32, with its lowest 32 atoms held, in a cell of 1.01 nm² by 22.5 Å, with a dipole correction. Its k-mesh is 2×2 shifted for structures and 3×3 for energies, which are extrapolated from a Gaussian smearing of 0.2 eV. Each energy had a search for lower electronic states. rev-vdW-DF2's also tested for a magnet, and the other methods have spin only where it found one. Wavenumbers are with the slab held still, so by the reduced mass the stretch of a bond to one of its atoms is too low, by up to about half where that atom is much the lighter. Reactants and products are each at their lowest found, and apart, from runs that aren't among those timed here. Atoms count as bonded within 1.22 times the sum of their covalent radii plus 0.1 Å, and hollows of different stacking aren't told apart.", "search": "The learned potential PET-MAD began 18 scans and 40 guesses with the bonds half made, and refined the lowest, which it also tried at 24 other places. Another learned potential climbed from 32 copies of the lowest tops. DFT tried 1 of the lowest paths, and a lower one may exist. Moves between sites and conformers are taken to be faster than the step. One calculator jumped between all these structures, which is the likely cause of any warning on its trajectory's energy.", "known_errors": ["Against 15 barriers of small molecules on Ru, Rh, Ir and NiAl, derived from measurements (three are those of functionals that match molecular beams, one of them RPBE), the mean absolute error was 0.41 eV (46% of the mean size) in rev-vdW-DF2, 0.50 (55%) in r²SCAN+rVV10, 0.35 (39%) in optB88-vdW and 0.16 (18%) in RPBE. On average rev-vdW-DF2 put the 7 from the gas 0.56 eV (77%) too low, the 5 splittings on the surface 0.29 eV (31%) too low and the 3 recombinations 0.28 eV (22%) too high. In rev-vdW-DF2, 29 differences between them of over 0.2 eV (0.87 on average) were 58% off, and 86% had the right sign. So rev-vdW-DF2 missed our pass mark (0.2 eV and 25%, with differences under 50% off and 85% right in sign). RPBE met it. Trends between faces are barely tested. No measured case had a halogen, a precursor or a large ligand, or was on Mo or a silicide.", "In all 26 whole reactions that were checked against tabulated enthalpies (of metal halides, carbonyls and RuO₄), all four methods put the way from the gaseous precursor to the film too far uphill, by a mean 1.6 to 1.9 eV a molecule (47% to 57% of the mean size). Their spread doesn't show this error, and how it's shared among the steps is unknown.", "A random 162 steps were searched again on PET-MAD alone, about three times as hard and from another seed. In rev-vdW-DF2 its top was over 0.1 eV lower (about 14% of a typical barrier) in 24, and that much higher in 11. Only 10 of the lower ones were converged saddles that lead to the products, and those were at most 0.5 eV lower.", "As a test of the program alone, VASP made r²SCAN+rVV10 single points on the same structures for 1099 steps of smaller fragments without spin. Its barriers differed from our DFT code's by a mean 0.004 eV (0.6% of their mean size), and by at most 0.03."], "outcome": "The top is a saddle that was converged on DFT's forces, with a negative curvature along its mode. DFT relaxations from its two sides gave the structures before and after it. Those could stop at 0.05 eV/Å, so either may be a shelf and no true minimum. The saddle's mode hardly changes the reacting Al–Cl distance, so it's mainly another motion, such as a turn, a slide or an approach to the slab.", "top_above_the_reactants_eV": {"rev-vdW-DF2": 0.15, "r²SCAN+rVV10": 0.33, "optB88-vdW": 0.07, "RPBE": 0.17, "range": "0.26 eV, 144% of their mean size (0.26 eV without RPBE)"}, "reaction_energy_eV": {"rev-vdW-DF2": -0.35, "r²SCAN+rVV10": -0.27, "optB88-vdW": -0.34, "RPBE": -0.09, "range": "0.26 eV, 99% of their mean size (0.08 eV without RPBE)", "signs": "agree"}, "rates": {"about": "By transition-state theory, at kT/h over the highest in free energy of the top and the two sides, with no tunnelling, diffusion or count of equivalent paths. Where two fragments meet, a constant is per site, and is to be multiplied by both coverages. The adsorbate's atoms vibrate harmonically on a rigid slab, with imaginary modes and those under 50 cm⁻¹ raised to that, which understates the entropy of what is loosely bound.", "°C": [200, 300, 400], "forward": {"rev-vdW-DF2_zero_point_change_to_the_top_eV": -0.02, "rev-vdW-DF2_prefactor_over_the_top_at_300_°C_per_s": "3.0e+12", "log10_rate_constant_per_s": {"rev-vdW-DF2": [11.1, 11.4, 11.6], "r²SCAN+rVV10": [9.1, 9.7, 10.2], "optB88-vdW": [11.9, 12.0, 12.1], "RPBE": [10.8, 11.1, 11.4], "range": [2.8, 2.3, 1.9], "range_without_RPBE": [2.8, 2.3, 1.9]}}, "backward": {"rev-vdW-DF2_zero_point_change_to_the_top_eV": 0.0, "rev-vdW-DF2_prefactor_over_the_top_at_300_°C_per_s": "3.3e+12", "log10_rate_constant_per_s": {"rev-vdW-DF2": [7.2, 8.1, 8.8], "r²SCAN+rVV10": [6.1, 7.2, 8.0], "optB88-vdW": [8.1, 8.9, 9.4], "RPBE": [9.7, 10.2, 10.5], "range": [3.6, 3.0, 2.5], "range_without_RPBE": [2.0, 1.7, 1.4]}}}, "in_rev-vdW-DF2": {"apart": {"AlH3Cl*": "Al to 1 Al and 2 Ru; H to 1 Ru (×2); H to 1 Al and 2 Ru", "AlH3*": "Al to 2 Al and 2 Ru; H to 1 Ru (×2)", "Cl*": "Cl to 1 Al and 2 Ru"}, "along_the_path": {"before": {"eV_against_the_top_on_the_structures_mesh": -0.18, "parting_Al1–Cl2_Å": 2.11, "bonded": "Al to 1 Al and 2 Ru; H to 1 Al; H to 1 Ru (×2)"}, "top": {"eV_against_the_top_on_the_structures_mesh": 0.0, "parting_Al1–Cl2_Å": 2.15, "bonded": "Al to 2 Al and 2 Ru; H to 1 Ru (×2)"}, "after": {"eV_against_the_top_on_the_structures_mesh": -0.7, "parting_Al1–Cl2_Å": 3.53, "bonded": "Al to 2 Al and 2 Ru; Cl to 1 Al and 2 Ru; H to 1 Ru (×2)"}}, "at_the_top": {"bonds_to_the_slab_Å": {"Al1–Ru(s)": [2.59, 2.59], "Al1–Al(s)": [2.77, 3.1], "H4–Ru(s)": [1.66], "H5–Ru(s)": [1.66]}, "own_bonds_Å": {"Al1–Cl2": 2.15, "Al1–H3": 1.63, "Al1–H4": 1.98, "Al1–H5": 1.98}, "bader_charge_e": -0.04, "bader_charges_e": {"Al1": 2.16, "Cl2": -0.81, "H3": -0.72, "H4": -0.34, "H5": -0.34}, "work_function_eV": {"clean": 4.91, "with_it": 5.68}, "d_band_centre_of_the_bonded_atoms_when_clean_eV": -0.83, "largest_move_of_a_slab_atom_Å": 0.07, "wavenumbers_cm-1": "62i 54 126 171 204 290 293 447 513 563 687 699 1671 1763 1770", "structure_Å": "Al1 0.00 0.00 2.08; Cl2 -1.25 0.89 3.58; H3 1.27 -0.90 2.59; H4 -1.16 -1.54 1.63; H5 1.06 1.61 1.63; Al(s) -1.89 1.34 0.03; Al(s) 1.54 -1.09 0.05; Ru(s) 0.71 1.40 0.02; Ru(s) -1.09 -1.13 0.02"}}, "run_times": ["a search for a fragment's poses with the learned potential PET-MAD (69 atoms): 161 s on 16 vCPUs (AMD EPYC).", "a search for a step's saddles with the learned potential PET-MAD (69 atoms): 729 s on 16 vCPUs (AMD EPYC).", "rev-vdW-DF2 search for a saddle and its ends in our DFT code, with the learned potential PET-MAD choosing the steps (69 atoms): 1,875 s on 16 vCPUs (Intel Xeon).", "rev-vdW-DF2 relaxation of a slab in our DFT code (64 atoms): 22 s on 16 vCPUs (AMD EPYC).", "rev-vdW-DF2 single point on a slab in our DFT code, with a search for lower electronic states, 3 runs (64 to 69 atoms): 40 to 566 s each on 16 vCPUs (AMD EPYC, Intel Xeon).", "r²SCAN+rVV10 single point on a slab in our DFT code, with a search for lower electronic states, 2 runs (64 to 69 atoms): 60 to 152 s each on 16 vCPUs (AMD EPYC, Intel Xeon).", "optB88-vdW single point on a slab in our DFT code, with a search for lower electronic states, 2 runs (64 to 69 atoms): 61 s each on 16 vCPUs (AMD EPYC, Intel Xeon).", "RPBE single point on a slab in our DFT code, with a search for lower electronic states, 2 runs (64 to 69 atoms): 22 to 29 s each on 16 vCPUs (AMD EPYC, Intel Xeon).", "searches for saddles and their ends with a learned potential, and not DFT (69 atoms): 25 s on one shared H100.", "rev-vdW-DF2 force constants of an adsorbate by finite differences in our DFT code (69 atoms): 411 s on 16 vCPUs (Intel Xeon)."]}